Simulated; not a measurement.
{"formula": "C13H16Br2Zr", "space_group": "P-1", "property": "band gap under pressure", "method": {"name": "r²SCAN+rVV10, from cells of slightly less and more volume with the shape and atoms relaxed, at 0 K", "program": "dft", "known_error": "In our tests of r²SCAN on nine mostly stiff crystals without moments, the gap's dE/d ln V was on average 1.0 eV from the measured one and its dE/dP 7 meV per GPa, though a soft crystal's error per GPa can be many times that."}, "notes": ["Its molecules, chains or layers are only weakly bound to one another, so the modulus, and any slope per GPa, is rough.", "The remaining notes are on the crystal's structure and ground state.", "In a crystal of molecules, the gap in r²SCAN+rVV10 was typically 35 to 45% narrower than by G₀W₀ in our tests."], "caution": "Some of these results are doubtful; see the notes after them.", "structure": {"cell": {"a": 6.787, "b": 9.368, "c": 11.501, "alpha": 91.32, "beta": 104.32, "gamma": 103.94}, "sites": [["Zr", "2i", 0.1466, 0.1974, 0.2472], ["C", "2i", 0.0766, 0.9521, 0.3353], ["C", "2i", 0.1334, 0.9267, 0.2277], ["C", "2i", 0.1478, 0.3831, 0.0862], ["C", "2i", 0.1723, 0.4834, 0.1809], ["C", "2i", 0.2542, 0.0445, 0.4176], ["C", "2i", 0.3028, 0.303, 0.0859], ["C", "2i", 0.3441, 0.0057, 0.2424], ["C", "2i", 0.3831, 0.6297, 0.379], ["C", "2i", 0.3892, 0.5512, 0.2629], ["C", "2i", 0.4193, 0.0794, 0.3605], ["C", "2i", 0.4747, 0.3265, 0.1892], ["C", "2i", 0.4809, 0.3382, 0.8038], ["C", "2i", 0.485, 0.421, 0.2863], ["H", "2i", 0, 0.3523, 0.0175], ["H", "2i", 0.0322, 0.8622, 0.1467], ["H", "2i", 0.0764, 0.0899, 0.6491], ["H", "2i", 0.0419, 0.5285, 0.188], ["H", "2i", 0.2617, 0.0845, 0.5076], ["H", "2i", 0.2828, 0.558, 0.426], ["H", "2i", 0.2896, 0.2268, 0.0106], ["H", "2i", 0.3201, 0.2968, 0.7471], ["H", "2i", 0.3234, 0.7275, 0.3599], ["H", "2i", 0.3965, 0.575, 0.6299], ["H", "2i", 0.4327, 0.0091, 0.176], ["H", "2i", 0.4157, 0.7421, 0.8028], ["H", "2i", 0.4243, 0.8515, 0.6004], ["H", "2i", 0.4507, 0.7556, 0.1752], ["H", "2i", 0.4579, 0.3352, 0.5614], ["H", "2i", 0.4743, 0.3912, 0.8877], ["Br", "2i", 0.0074, 0.6988, 0.5916], ["Br", "2i", 0.2142, 0.9124, 0.9145]], "relaxed_in": "r²SCAN+rVV10", "starting_structure": "a measured one from the Crystallography Open Database"}, "values": {"gap_slope_with_pressure_meV_per_GPa": -73.3, "gap_slope_with_log_volume_eV": 0.77, "least_direct_gap_slope_with_log_volume_eV": 0.42, "hydrostatic_bulk_modulus_GPa": 10.5}, "ground_state": {"method": "r²SCAN+rVV10", "program": "dft", "energy_above_hull_meV_per_atom": 127, "band_gap_eV": 2.14, "magnetic_order": "none"}, "notes_on_the_results": {"notes": ["With 2% less and more volume (steps of 0.02 in ln V), and the shape and atoms relaxed, the pressure changes by +0.23 and −0.19 GPa, which is a bulk modulus of 10.5 GPa. Each 1% of volume changes a by 0.35%, b by 0.30% and c by 0.34%, and the angles too.", "The r²SCAN+rVV10 gap changes by −16 meV when squeezed and by +15 meV when stretched, so dE/d ln V is 0.77 eV and dE/dP is −73.3 meV per GPa.", "The least direct gap changes by −8 meV when squeezed and by +8 meV when stretched, so its dE/d ln V is 0.42 eV and its dE/dP is −39.7 meV per GPa.", "A slope of under 1 eV in the volume is within the method's error, so even its sign is unsure."]}, "run_times": {"this_property": ["r²SCAN+rVV10 relaxation in a fixed cell, 11 runs (64 atoms, 72 k-points): from 16 s (1 step) to 3.6 min (10 steps) on 16 vCPUs, summing to 19 min.", "r²SCAN+rVV10 single point with band energies, 3 runs (64 atoms, 18 k-points, bands at 39 k-points): 9 to 11 s each on 16 vCPUs (AMD EPYC), summing to 29 s.", "Together these used 5.2 vCPU-hours."]}}